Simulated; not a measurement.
{"formula": "Bi2CmO4Cl", "space_group": "P4/mmm", "property": "refractive index and optical absorption", "method": {"name": "r²SCAN by independent particles, moved to HSE06's gap, without excitons, local fields, phonons or spin–orbit coupling", "program": "dft", "known_error": "In our test on PbTe, whose gap spin–orbit coupling nearly closes, this method falsely made it a solar cell of 28% efficiency."}, "notes": ["Spin–orbit coupling, which is left out, may change the gap and this spectrum.", "The onsets share the error of HSE06's gap. We have no test on such magnets, and in our tests on four magnetic dioxides of actinides HSE06 missed the measured gap by 0.3 eV on average.", "The remaining notes are on the crystal's structure and ground state.", "Nearly all the compounds of Cm from which the hull is built are copies of like elements' compounds, so a missing competing phase is likelier than usual.", "The ground state's two gaps alone don't show whether spin–orbit coupling has inverted the bands.", "With spin–orbit coupling a gap in r²SCAN is usually too narrow, unless the bands are inverted, so it needn't be nearer the real one than the gap without.", "r²SCAN can choose the wrong magnetic order, or give one to a crystal that really has none."], "caution": "Some of these results are doubtful; see the notes after them.", "values": {"refractive_index_at_long_wavelengths": 2.22, "electronic_permittivity": 4.92, "refractive_index_at_589_nm": 2.3, "refractive_index_at_589_nm_by_polarisation": {"across c": 2.32, "along c": 2.25}, "birefringence_at_long_wavelengths": 0.084, "birefringence_at_589_nm": 0.076, "abbe_number": null, "onset_of_direct_absorption_at_1_per_μm_eV": 2.98, "onset_above_band_gap_eV": 1.34, "onset_of_direct_absorption_at_10_per_μm_eV": 4.42, "direct_absorption_at_589_nm_per_μm": 0, "efficiency_of_an_ideal_solar_cell_0.5_μm_thick_by_direct_absorption_percent": 4.7}, "structure": {"cell": {"a": 3.912, "c": 9.087}, "sites": [["Bi", "2g", 0, 0, 0.2807], ["Cm", "1c", 0.5, 0.5, 0], ["O", "4i", 0, 0.5, 0.161], ["Cl", "1d", 0.5, 0.5, 0.5]], "relaxed_in": "r²SCAN", "starting_structure": "a guess, made by putting other elements into another crystal's structure, with its cell estimated from like compounds, by learned potentials and a fit to DFT's volumes"}, "ground_state": {"method": "r²SCAN", "program": "dft", "energy_above_hull_meV_per_atom": 0, "magnetic_order": "antiferromagnetic"}, "notes_on_the_results": {"notes": ["Spin–orbit coupling takes much of r²SCAN's gap, so this spectrum, which lacks it, may be far from the real one.", "Every transition is moved up by 1.15 eV, which makes the least direct gap 1.65 eV, as in HSE06. That is also its band gap.", "The transition across r²SCAN's least direct gap is forbidden or nearly so: its Kane energy 2|p|²/m is under 0.01 eV. The first transition at that point whose mean Kane energy is 1 eV or more lies 2.73 eV higher.", "Direct absorption that is under 1 per μm, but can still matter in a thick piece, begins at the least direct gap of 1.65 eV.", "Some polarisation reaches 1 per μm at 2.50 eV, and at 4.02 eV all of them do, a spread of 1.52 eV. By axis, it is first reached at 4.02 eV across c and 2.50 eV along c.", "Up to 9 eV, the mean ε₂, smoothed by 0.1 eV, has a peak of 9.4 at 7.6 eV.", "The mean index rises by 0.0725 from 656 to 486 nm, for an Abbe number of 17.9, which doesn't count, since the crystal absorbs at or near those wavelengths.", "Sunlight (AM1.5G) offers 24.2 mA/cm² above the band gap of 1.65 eV, of which a film 500 nm thick on a mirror, with no reflection at its front, absorbs 4.0. With only the radiative loss of a perfect absorber with that gap, a film's efficiency would be 4.7%. That is as uncertain as the absorption near the edge.", "The shift exceeds the gap that it corrects, so the strength of the absorption near the edge is uncertain. Where that absorption is strong, the index is uncertain too, even at long wavelengths. In a magnet one shift for all transitions is crude, and those within an ion's own shell, which colour many such crystals, are missing. With Bi and Cm, spin–orbit coupling could lower the edge by anything from almost nothing to about 1.2 eV, and no value from this spectrum is corrected for that. If p, d or f levels of Bi and Cm form a band edge, spin–orbit coupling mixes them, which can brighten a weak or forbidden transition, though not one that parity forbids, and can shrink the spread between polarisations. r²SCAN misplaces the f levels of Cm, so the transitions from or to them are unreliable.", "The remaining notes are on the crystal's structure and ground state.", "In r²SCAN, a gap as narrow as this crystal's is often half the real one, or less."]}, "run_times": {"this_property": ["HSE06 single point with band energies (16 atoms, 32 k-points, bands at 1 k-point, spin-polarised): 2.6 min on 16 vCPUs (Intel Xeon).", "r²SCAN single point with independent-particle optics, 2 runs (16 atoms, 128 k-points, spin-polarised): 94 s (1 k-point for the optics, 44 empty bands) and 26 min (80 empty bands, k·p interpolation between the k-points) on 4 vCPUs (Intel Xeon).", "Together these used 2.5 vCPU-hours."]}}